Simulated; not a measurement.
{"formula": "HfS2", "space_group": "P-3m1", "property": "Seebeck coefficient against doping and temperature", "of": {"carriers": "holes"}, "method": {"name": "Boltzmann equation at a constant relaxation time, on HSE06's bands with spin–orbit coupling, as our own script fitted them to its levels and r²SCAN's", "program": "The DFT code and BoltzTraP2 26.3.1", "known_error": "In our only tests with gaps over 1 eV in r²SCAN, on three oxides and TiCoSb, whose gaps reach 2.2 eV, it fell short of all 14 measured coefficients, typically by a third."}, "notes": ["BoltzTraP2 interpolated the bands from 400 k-points that symmetry leaves distinct, and misses further points near the edges by about 2 meV.", "Each mass is that of one parabolic band with as many holes and the same conductivity or Seebeck coefficient.", "The values without an axis are for grains of all orientations side by side.", "While one sign of carrier conducts, the coefficient depends on how the relaxation time changes with energy, and not on its length. The second set of values has scattering in proportion to the density of states, which in doped crystals missed measurements by more, nearly always falling short, and sometimes had the wrong sign.", "Doping only moves the Fermi level in the static crystal's bands, which is crude at 10²¹ per cm³. Phonon drag and polarons are left out, and whether the crystal can be so doped or so heated isn't calculated.", "The remaining notes are on the crystal's structure and ground state.", "The gap in r²SCAN+rVV10 is typically 20 to 30% too narrow, by our tests."], "caution": "Some of these results are doubtful; see the notes after them.", "values": {"net_doping_per_cm3": [1e+18, 1e+19, 1e+20, 1e+21], "seebeck_coefficient_microvolt_per_K": {"300 K": [576, 378, 183, 47], "600 K": [651, 453, 257, 93], "900 K": [702, 504, 308, 132]}, "seebeck_coefficient_with_scattering_by_density_of_states_microvolt_per_K": {"300 K": [566, 368, 170, 22], "600 K": [624, 425, 228, 54], "900 K": [662, 463, 266, 86]}, "seebeck_coefficient_by_axis_microvolt_per_K": {"a": {"300 K": [630, 431, 232, 67], "600 K": [709, 511, 312, 124], "900 K": [756, 558, 359, 166]}, "c": {"300 K": [563, 365, 168, 27], "600 K": [626, 428, 231, 60], "900 K": [666, 468, 271, 92]}}, "conductivity_over_relaxation_time_1e18_per_ohm_m_s": {"300 K": [0.034, 0.34, 3.3, 33], "600 K": [0.033, 0.33, 3.3, 32], "900 K": [0.032, 0.32, 3.2, 31]}, "conductivity_over_relaxation_time_by_axis_1e18_per_ohm_m_s": {"a": {"300 K": [0.0098, 0.1, 1.1, 24], "600 K": [0.015, 0.15, 1.6, 24], "900 K": [0.019, 0.19, 2.0, 26]}, "c": {"300 K": [0.082, 0.81, 7.7, 50], "600 K": [0.069, 0.69, 6.6, 46], "900 K": [0.058, 0.58, 5.7, 42]}}, "undoped_seebeck_coefficient_microvolt_per_K": {"900 K": -178}, "undoped_seebeck_coefficient_with_scattering_by_density_of_states_microvolt_per_K": {"900 K": 191}, "undoped_seebeck_coefficient_by_axis_microvolt_per_K": {"a": {"900 K": -648}, "c": {"900 K": 991}}, "undoped_conductivity_over_relaxation_time_1e18_per_ohm_m_s": {"900 K": 0.00023}, "undoped_conductivity_over_relaxation_time_by_axis_1e18_per_ohm_m_s": {"a": {"900 K": 0.00025}, "c": {"900 K": 0.0002}}, "undoped_carriers_of_each_sign_per_cm3": {"900 K": 3100000000000000.0}, "fermi_level_below_the_valence_band_top_eV": {"300 K": [-0.12, -0.06, 0.01, 0.19], "600 K": [-0.28, -0.16, -0.03, 0.18], "900 K": [-0.46, -0.28, -0.1, 0.16]}, "conductivity_mass_in_electron_masses": {"300 K": [0.83, 0.84, 0.85, 0.87], "600 K": [0.85, 0.85, 0.86, 0.89], "900 K": [0.87, 0.87, 0.87, 0.91]}, "seebeck_mass_in_electron_masses": {"300 K": [1.9, 1.9, 1.8, 1.6], "600 K": [1.7, 1.7, 1.7, 1.6], "900 K": [1.7, 1.7, 1.7, 1.7]}, "highest_power_factor_over_relaxation_time_1e10_W_per_m_K2_s": {"300 K": 11, "600 K": 29, "900 K": 54}, "doping_at_that_power_factor_per_cm3": {"300 K": 1e+20, "600 K": 5e+20, "900 K": 1e+21}, "seebeck_coefficient_at_that_power_factor_microvolt_per_K": {"300 K": 155, "600 K": 138, "900 K": 132}, "gap_of_these_bands_eV": 1.84}, "structure": {"cell": {"a": 3.63, "c": 5.879}, "sites": [["Hf", "1a", 0, 0, 0], ["S", "2d", "1/3", "2/3", 0.2446]], "relaxed_in": "r²SCAN+rVV10", "starting_structure": "a calculated one from the Materials Project"}, "ground_state": {"method": "r²SCAN+rVV10", "program": "dft", "energy_above_hull_meV_per_atom": 0, "magnetic_order": "none"}, "notes_on_the_results": {"notes": ["The bands are r²SCAN's, corrected by a fit to HSE06's own levels at 72 k-points. Near the edges the fit misses a point that is left out of it by about 3 meV, on average.", "The bands have a gap of 1.84 eV, against a gap of 1.34 eV in r²SCAN with spin–orbit coupling.", "Within 0.3 eV of their top, the valence bands have maxima at Γ (one valley), at Γ (one valley, 0.07 eV lower) and at Γ (one valley, 0.28 eV lower).", "The undoped values hang on the gap, and the coefficient above all on the assumption that electrons and holes have the same relaxation time. At 900 K the two sets disagree even in its sign, so the bands alone don't settle it. At 900 K they hold only for a perfect crystal, since a real one's defects can outnumber so few carriers. At 900 K the coefficient can be tens of μV/K off, since the sums count no state over 18 kT from the Fermi level. At 300 and 600 K the gap is too wide for the sums to give them.", "The highest power factor is sought among the dopings of 10¹⁷ to 10²¹ per cm³ that give the coefficient the carriers' own sign, and leave the Fermi level within 0.5 eV of the gap. At 900 K it is still rising at one of those limits.", "The remaining notes are on the crystal's structure and ground state.", "Only estimates put some other structures of this formula higher, so one may still be lower. They rest on stored DFT results in the DFT code's r²SCAN, shifted by a fit to the scale of the DFT code's r²SCAN+rVV10. Only the shift depends on structures that a learned potential relaxed."]}, "run_times": {"this_property": ["r²SCAN single point, 2 runs (3 atoms): 2 s (196 k-points) and 3 s (700 k-points) on 4 vCPUs (AMD EPYC).", "r²SCAN single point with band energies, 2 runs (3 atoms, 196 k-points): 2 s (bands at 61 k-points) and 3 s (bands at 119 k-points) on 4 vCPUs (AMD EPYC).", "r²SCAN+SOC single point with band energies, 5 runs (3 atoms, 196 k-points): from 9 s (bands at 2 k-points) to 36 s (bands at 127 k-points) on 4 vCPUs, summing to 1.7 min.", "r²SCAN+SOC single point with band energies (3 atoms, 196 k-points, bands at 215 k-points): 8 s on 16 vCPUs (AMD EPYC).", "Gaussian-process model of a hybrid's correction to the bands, 3 runs: 2 to 3 s each on 4 vCPUs, summing to 7 s.", "HSE06+SOC single point with band energies, 2 runs (3 atoms, 144 k-points, light settings): 2.0 min (bands at 20 k-points) and 4.0 min (bands at 28 k-points) on 16 vCPUs (AMD EPYC).", "BoltzTraP2, band interpolation and Boltzmann transport (3 atoms, 5 bands, 400 irreducible k-points): 14 s on 4 vCPUs (AMD EPYC).", "BoltzTraP2, band interpolation and search for valleys (3 atoms, 5 bands, 400 irreducible k-points): 10 s on 4 vCPUs (AMD EPYC).", "Together these used 1.8 vCPU-hours."]}}